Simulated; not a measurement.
{"film": "amorphous In–Ga–Zn oxide (In:Ga:Zn = 10:1:1)", "defect": "one added H", "method": "Plane-wave PAW DFT in VASP 6.6.1, with the potentials In_d, Ga_d_GW, Zn, O and H, at 450 eV, in a periodic amorphous cell of about 72 metal atoms, made self-consistent at the one k-point (¼, ¼, ¼). Each run begins with a rough one in PBEsol, which in a charged cell gives a BRMIX warning, as it starts from neutral atoms. Every run is a single point at a structure that r²SCAN relaxed in our DFT code, in a cell that a learned potential had quenched. A defect's structure is a minimum from a search about one site. It needn't be the lowest there, nor its charge the stable one. The cell has one defect for about 100 O, and a uniform background cancels any charge. Its O are matched to the perfect film's by the least movement, which also names any vacant site, and a distance from the defect is from the nearest of that site and its H. r²SCAN and LAK are meta-GGAs, and HSE06 is a screened hybrid. A shift is a core electron's binding energy, as XPS sees it, less its element's mean in the perfect cell. An initial-state shift has no hole, and is that of the depth of r²SCAN's 1s level, for the metals too. A shift with the hole comes from the cost in total energy of taking an electron from one atom's O 1s, In 3d, Ga 2p or Zn 2p shell and out of the cell, while the valence electrons relax, without spin, and the atoms and the other core electrons are held. That cost less the 1s level's depth is set against its mean over eight O, or two atoms of that metal, drawn at random from the perfect cell, and the difference is added to the initial-state shift. A defect's cell is aligned with the perfect one on the levels of the half of the atoms that lie furthest from the defect. The atoms described are any hydroxyl's O, the nearest metal to any H on metal and, where electrons are trapped, the nearby metal or pair of metals whose spheres gain most s electrons in r²SCAN. Beside an H, those must also match the metals that hold the electrons in our DFT code. If that leaves no O or no metal, the most changed one is added, which is that within 4 Å whose 1s level the defect moves most, up or down. In, Ga and Zn count as bonded to O within 2.65, 2.35 and 2.5 Å, and to H within 2.45, 2.2 and 2.25, and H to O within 1.3.", "film's_making": "The film is modelled by 7 cubic, periodic and stoichiometric cells of 177 atoms, with no surface and no hydrogen of their own. A learned potential cooled each from a melt, at 30 K/ps from 1,900 to 700 K, at no pressure. Most compositions were cooled more slowly, but those like this one then tend to crystallise. 1 more of this film's cells was dropped for beginning to crystallise. r²SCAN relaxed the cells to zero pressure, though a cube keeps a shear stress of about 1 GPa, and aged them: it put a vacancy (neutral, and +2) or a proton at each O, or a hydride beside each metal atom, relaxed, undid that and relaxed again, and kept any form that was over 0.04 eV lower with no O–O or metal–metal bond. A wider search can still find lower ones. A sputtered or ALD film isn't made so, and its structure may differ.", "known_errors": "An initial-state shift can have the wrong sign beside a defect: in our first 450 or so defects, r²SCAN's hole added 0.4 to 1.0 eV at a hydroxyl, and took 0.3 to 1.0 eV from a metal with trapped electrons, 0.2 ± 0.1 from a hydride's metal and 0.1 ± 0.2 from an O beside a vacancy. Beside a charged defect that was alone, with no free carriers, the shifts would be roughly 0.2 eV higher for each positive charge and lower for each negative one, which can be 100% of them, and that isn't added. The few drawn atoms leave the zero of the shifts with a hole unsure by about 0.04 eV, or 8% of a shift of 0.5 eV. In five defects' cells, a cutoff of 600 eV or four k-points moved r²SCAN's shifts by at most 0.01 eV, or 2% of their mean size. Between gases, such shifts were within about 5% of those of PySCF with all electrons, though each metal had only two or three gases. No larger cell was tried, and no second code has repeated a film.", "lab_check": "Against hydroxyls' measured O 1s shifts in eight crystalline hydroxides and oxyhydroxides, r²SCAN's were 14% (0.16 eV) off on average, mostly too small, which passes our bar of 25%. LAK's and HSE06's were 12% off. In amorphous InGaZnO₄, ZnGa₂O₄ and ZnAl₂O₄, seven separations of O 1s from a metal's line, less the same in that metal's own oxide, were 92% (0.23 eV) off in r²SCAN, which misses that bar, though the sources themselves scatter by 0.1 to 0.3 eV. The shifts of metal–metal bonds in GaSe and InSe had the right sign and were 33% too small, but are too few for a test. No shift at a vacancy or a hydride was checked.", "series": "XPS shifts: added H atoms in amorphous In–Ga–Zn oxide (In:Ga:Zn = 10:1:1)", "cell": {"name": "cell 5, site 95", "atoms_with_no_defect": "In60 Ga6 Zn6 O105", "side_Å": 13.35, "film's_density_g/cm³": 6.57}, "charge": "−1", "hydrogen_is": "H on metal", "atoms_within_4_Å_of_the_defect_or_described_below,_by_their_numbers_in_this_cell,_xyz_in_Å": "H 177: 0.00 0.00 0.00; Zn 66: 1.78 -0.14 0.50; Ga 60: -0.07 -1.30 -1.48; In 58: -1.55 -0.75 1.17; O 169: -0.83 0.27 -2.27; O 116: 0.35 -1.15 2.17; O 172: 1.81 -1.34 -1.18; O 95: -1.04 -2.42 -0.34; O 145: 2.20 1.38 -0.91; O 142: -1.67 1.18 1.99; O 91: -3.07 -0.06 -0.14; In 47: -2.39 1.47 -1.36; In 7: 0.74 1.99 -2.29; O 140: 2.18 1.17 1.99; Ga 62: 1.08 0.17 3.21; O 123: 0.19 3.45 0.82; O 117: -0.92 2.96 -1.91; In 24: 2.16 2.92 0.64; O 129: 3.33 -1.29 1.18; O 101: -0.07 -2.05 -3.16; In 38: 2.51 -2.97 0.07; In 21: 3.11 -0.08 -2.39; In 1: -0.59 2.91 2.65", "about_this_form": ["This form came from a search for H on metal, which usually isn't the lowest at this charge: in r²SCAN a hydroxyl beside a metal–metal bond is often lower."], "atoms": [{"line": "O 1s of atom 101", "is": "the most changed O within 4 Å", "neighbours_(and_how_many_O_each_metal_has)": "Ga at 1.84 Å (4 O), In at 2.05 Å (6 O), In at 2.10 Å (5 O)", "from_the_defect_Å": 3.77, "in_the_perfect_film": "Ga at 1.81 Å (4 O), In at 2.09 Å (5 O), In at 2.11 Å (5 O)", "moved_from_there_Å": 0.4, "initial-state_shift_in_r²SCAN_eV": -0.3, "of_which_the_change_from_the_perfect_film_eV": -0.59, "shift_with_the_hole_eV": {"r²SCAN": -0.03, "LAK": -0.04, "HSE06": -0.04}}, {"line": "Zn 2p of atom 66", "is": "the nearest metal to an H on metal", "neighbours": "O at 2.02, 2.05, 2.07, 2.11 and 2.42 Å; H at 1.85 Å; nearest metal Ga at 2.82 Å", "from_the_defect_Å": 1.85, "in_the_perfect_film": "O at 2.00, 2.04, 2.04, 2.07 and 2.07 Å; nearest metal Ga at 2.74 Å", "moved_from_there_Å": 0.18, "initial-state_shift_in_r²SCAN_eV": 0.45, "of_which_the_change_from_the_perfect_film_eV": 0.32, "shift_with_the_hole_eV": {"r²SCAN": 0.34, "LAK": 0.37, "HSE06": 0.36}}], "other_atoms_within_4_Å": {"columns": "the atom (and its neighbours), its distance from the defect in Å, its initial-state shift in r²SCAN, and the change in that from the perfect film, in eV", "rows": ["Ga 60 (4 O and 1 H, was 4 O) 1.97 0.09 0.04", "In 58 (5 O and 1 H, was 5 O) 2.08 -0.14 -0.12", "O 169 (In3Ga, was In2Ga) 2.43 0.14 0.12", "O 116 (In2GaZn, was InGaZn) 2.48 -0.02 -0.18", "O 172 (In2GaZn) 2.55 0.49 -0.18", "O 95 (In3Ga) 2.65 0.32 -0.16", "O 145 (In3Zn) 2.75 0.42 -0.08", "O 142 (In3) 2.86 -0.61 -0.04", "O 91 (In3) 3.07 -0.29 0.01", "In 47 (5 O) 3.12 -0.10 -0.07", "In 7 (5 O) 3.13 0.14 -0.04", "O 140 (In2GaZn) 3.17 0.64 0.09", "Ga 62 (4 O) 3.39 0.29 -0.03", "O 123 (In3) 3.56 -0.11 -0.17", "O 117 (In3) 3.64 -0.48 -0.03", "In 24 (5 O) 3.69 -0.11 -0.04", "O 129 (In3Zn) 3.76 0.04 0.01", "In 38 (5 O) 3.89 -0.17 -0.10", "In 21 (6 O) 3.92 0.14 -0.05", "In 1 (5 O) 3.98 -0.14 -0.10"]}, "initial-state_shifts_in_r²SCAN_of_the_cell's_105_O": {"mean_change_from_the_perfect_film_of_the_12_within_4_Å_eV": -0.1, "greatest_eV": {"here": 0.64, "at_the_same_sites_in_the_perfect_film": 0.67}, "number_over_+0.8_eV": {"here": 0, "at_the_same_sites_in_the_perfect_film": 0}}, "rough_addition_to_the_shifts_beside_the_defect_if_it_were_alone,_with_no_background_or_free_carriers,_as_a_point_charge_in_the_film's_calculated_static_permittivity_eV": -0.17, "mean_seconds_for_one_hole_on_16_vCPUs,_with_the_last_two_starting_from_r²SCAN's_orbitals": {"the start in PBEsol": 242, "r²SCAN": 332, "LAK": 364, "HSE06": 2230}, "run_times": ["r²SCAN ground state, with core levels and field gradients, in VASP, 2 runs (177 to 178 atoms): 685 to 831 s each on 16 vCPUs (AMD EPYC).", "single points with a core hole in r²SCAN, then LAK, then HSE06, in VASP, 2 runs (178 atoms): 3,017 to 3,324 s each on 16 vCPUs (Intel Xeon).", "LAK ground state, with core levels and field gradients, in VASP (178 atoms): 1,098 s on 16 vCPUs (AMD EPYC).", "HSE06 ground state, with core levels and field gradients, in VASP (178 atoms): 2,667 s on 16 vCPUs (Intel Xeon)."]}